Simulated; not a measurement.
{"formula": "MoCr2Si6", "space_group": "C222", "property": "elastic stiffness", "method": {"name": "r²SCAN, from the stresses under strains of about 1% with the atoms relaxed, at 0 K", "program": "dft", "known_error": "In our tests of r²SCAN on semiconductors and insulators without moments, the bulk modulus was typically 6% from the measured one (167 crystals), and the shear modulus 4%, mostly too high (57). The strained cells have tetrahedra with Blöchl's correction."}, "notes": ["The constants are the independent ones, in Voigt's notation, with x along a and y in the plane of a and b.", "The first three moduli are a polycrystal's, as Hill's means of Reuss's and Voigt's bounds, and they give the sound speeds and the Debye temperature. The hydrostatic bulk modulus is a single crystal's, in the limit of zero pressure. The minimum conductivity is Cahill's estimate of what vibrations alone would carry in the same solid fully disordered, at high temperature, and isn't the crystal's.", "An elastically stable crystal can still have unstable vibrations.", "The remaining notes are on the crystal's structure and ground state.", "r²SCAN puts the magnetic metals Cr, Fe and Co too low in energy beside many of their compounds, so one that has been made can seem unstable, most of all where that element is among its competing phases.", "In an intermetallic compound, boride, carbide or silicide of a transition metal, the gap in r²SCAN can be too wide as well as too narrow."], "values": {"bulk_modulus_GPa": 215, "shear_modulus_GPa": 168, "young_modulus_GPa": 399, "poisson_ratio": 0.19, "elastically_stable": true, "elastic_constants_GPa": {"C11": 433, "C12": 75.2, "C13": 114, "C22": 444, "C23": 118, "C33": 449, "C44": 157, "C55": 164, "C66": 180}, "density_g_per_cm3": 5.56, "hydrostatic_bulk_modulus_GPa": 215, "bulk_modulus_bounds_GPa": [215, 216], "shear_modulus_bounds_GPa": [167, 168], "universal_anisotropy_index": 0.03, "bulk_over_shear_modulus": 1.28, "young_moduli_along_x_y_z_GPa": [399, 408, 397], "linear_compressibilities_along_x_y_z_per_TPa": [1.67, 1.6, 1.38], "longitudinal_sound_speed_km_per_s": 8.88, "transverse_sound_speed_km_per_s": 5.49, "mean_sound_speed_km_per_s": 6.06, "debye_temperature_K": 783, "minimum_lattice_thermal_conductivity_W_per_m_K": 2.1}, "structure": {"cell": {"a": 4.468, "b": 7.693, "c": 6.399}, "sites": [["Mo", "2a", 0, 0, 0], ["Cr", "4k", 0.25, 0.25, 0.6649], ["Si", "4g", 0, 0.3335, 0], ["Si", "8l", 0.2442, 0.4154, 0.3392]], "relaxed_in": "r²SCAN", "starting_structure": "a calculated one from the Alexandria database"}, "ground_state": {"method": "r²SCAN", "program": "dft", "energy_above_hull_meV_per_atom": 48, "magnetic_order": "none"}, "run_times": {"this_property": ["r²SCAN relaxation in a fixed cell for the elastic constants, 6 runs (9 atoms, 2,475 k-points): from 35 s (4 steps) to 59 s (5 steps) on 16 vCPUs (AMD EPYC), summing to 4.3 min."]}}